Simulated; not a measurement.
{"material": "Sn(100) on V-ended V₃Si(001) (A15 structure)", "family": "metal films on silicides and a germanide", "design": {"metal": "Sn(100)", "substrate": "V3Si(001):V"}, "interface": "Sn(100) on V-ended V₃Si(001) (A15 structure)", "metal_structure": "β-tin", "model": "A clean film on a clean face, at 0 K. It is strained to a common cell with at least six of its atoms to a layer, and never to a smaller one or a multiple of that, even where the two lattices match, so it usually meets the face at many different sites. The work of adhesion is the work to part them, or twice the metal's surface energy if that is less. The contact angle follows from it by the Young–Dupré equation.", "method": "r²SCAN+rVV10 with PAW at 450 eV, in the DFT code. The learned potential PET-MAD searched for the face's reconstruction and the film's placing, and DFT relaxed the lowest that it found, with the ceramic's lower half held and the film's outer layers rigid. There is no dipole correction. Each material's crystal and surface energy, and an insulator's band edges, were calculated once beforehand, and aren't among this design's timed runs.", "check_against_measurements": {"summary": "No measurement of wetting was found for these crystals, so the values are unchecked. On insulating oxides and halides, the same method's changes were 0.73 J/m² off, against 0.84 for predicting none.", "properties": {}}, "warnings": ["This face's ending names its highest atoms, or an ionic crystal's highest cation, which needn't make up its whole outer plane."], "caution": "Some of these results are doubtful; see the notes after them.", "work_of_adhesion_J_per_m2": 1.19, "work_to_part_J_per_m2": 2.62, "work_to_part_before_sides_relax_J_per_m2": 3.16, "work_to_part_by_PET_MAD_J_per_m2": 2.23, "given_back_as_sides_relax_J_per_m2": {"film": 0.37, "ceramic": 0.17}, "contact_angle_degrees": 0, "metal_surface_energy_J_per_m2": 0.59, "ceramic_surface_energy_mean_of_both_faces_J_per_m2": 2.97, "first_layer_above_highest_ceramic_atom_angstrom": 1.48, "first_layer_to_nearest_ceramic_atom": {"Sn–V": {"least_angstrom": 2.66, "mean_angstrom": 2.76, "film_atoms": 12, "film_atoms_near_the_least": 12, "near_means_within_angstrom": 0.35}, "Sn–Si": {"least_angstrom": 2.81, "mean_angstrom": 3.47, "film_atoms": 12, "film_atoms_near_the_least": 5, "near_means_within_angstrom": 0.35}}, "in_the_top_angstrom_of_a_cell_of_the_bare_face": "1 V", "area_angstrom2": 109.0, "film_principal_strains": [0.0215, -0.0395], "angle_as_laid_between_film_shortest_in_plane_bond_and_face_shortest_repeat_degrees": 0.0, "k_mesh": [4, 2, 1], "crystals": ["V₃Si is indexed in Pm-3n, with a = 4.668 Å, as DFT relaxed it. It started from the Crystallography Open Database's entry 2300555, which PET-MAD relaxed first."], "structure_relaxed_by_PET_MAD": {"cell_angstrom": [[4.668, 4.668, 0.0], [-9.337, 14.005, 0.0], [0.0, 0.0, 29.757]], "elements": ["V", "V", "V", "V", "V", "V", "V", "V", "V", "V", "Si", "Si", "Si", "Si", "Si", "V", "V", "V", "V", "V", "V", "V", "V", "V", "V", "V", "V", "V", "V", "V", "Si", "Si", "Si", "Si", "Si", "V", "V", "V", "V", "V", "V", "V", "V", "V", "V", "V", "V", "V", "V", "V", "Si", "Si", "Si", "Si", "Si", "V", "V", "V", "V", "V", "V", "V", "V", "V", "V", "V", "V", "V", "V", "V", "Si", "Si", "Si", "Si", "Si", "V", "V", "V", "V", "V", "Sn", "Sn", "Sn", "Sn", "Sn", "Sn", "Sn", "Sn", "Sn", "Sn", "Sn", "Sn", "Sn", "Sn", "Sn", "Sn", "Sn", "Sn", "Sn", "Sn", "Sn", "Sn", "Sn", "Sn", "Sn", "Sn", "Sn", "Sn", "Sn", "Sn", "Sn", "Sn", "Sn", "Sn", "Sn", "Sn", "Sn", "Sn", "Sn", "Sn", "Sn", "Sn", "Sn", "Sn", "Sn", "Sn", "Sn", "Sn"], "positions_angstrom": [[-2.335, 12.852, 5.627], [-7.003, 12.852, 5.627], [2.333, 3.515, 5.627], [-2.335, 3.515, 5.627], [-2.335, 8.184, 5.627], [-2.335, 10.489, 5.628], [-2.335, 15.158, 5.628], [-7.004, 15.158, 5.628], [2.333, 5.821, 5.628], [-2.335, 5.821, 5.628], [-4.669, 9.337, 5.5], [-4.669, 14.005, 5.5], [4.667, 4.668, 5.5], [-0.001, 4.668, 5.5], [-0.001, 9.337, 5.5], [-4.67, 11.671, 6.493], [-4.67, 16.34, 6.493], [-0.001, 2.334, 6.493], [-0.001, 7.003, 6.493], [-0.001, 11.671, 6.493], [-3.498, 9.337, 7.821], [-3.498, 14.005, 7.821], [-8.166, 14.005, 7.821], [1.17, 4.668, 7.821], [1.17, 9.337, 7.821], [-1.171, 9.336, 7.821], [-5.84, 9.336, 7.821], [-5.84, 14.005, 7.821], [3.497, 4.668, 7.821], [-1.171, 4.668, 7.821], [-2.335, 11.671, 7.857], [-7.003, 11.671, 7.857], [2.334, 2.334, 7.857], [2.334, 7.002, 7.857], [-2.335, 7.002, 7.857], [-4.668, 11.671, 8.978], [-4.668, 16.34, 8.978], [0.0, 2.334, 8.978], [-0.0, 7.003, 8.978], [-4.668, 7.003, 8.978], [-2.326, 12.837, 10.175], [-6.999, 12.841, 10.12], [2.319, 3.503, 10.16], [-2.335, 3.504, 10.141], [-2.337, 8.169, 10.157], [-2.335, 10.504, 10.151], [-6.996, 10.49, 10.155], [-7.001, 15.163, 10.118], [2.319, 5.837, 10.167], [-2.333, 5.84, 10.157], [-4.668, 9.335, 10.185], [-4.655, 13.996, 10.172], [-0.039, 0.01, 10.118], [0.0, 4.665, 10.172], [-0.001, 9.338, 10.122], [-4.658, 11.663, 11.408], [-4.67, 16.34, 11.362], [0.001, 2.346, 11.417], [-0.006, 6.99, 11.41], [-4.656, 7.016, 11.424], [-3.498, 9.348, 12.513], [-3.534, 14.002, 12.576], [-8.174, 14.019, 12.263], [1.148, 4.658, 12.523], [1.132, 9.333, 12.404], [-1.125, 9.352, 12.401], [-5.778, 9.329, 12.57], [-5.827, 14.001, 12.464], [3.553, 4.669, 12.564], [-1.187, 4.663, 12.455], [-2.322, 11.663, 12.448], [-6.993, 11.684, 12.413], [2.332, 2.317, 12.418], [2.34, 7.014, 12.425], [-2.328, 7.009, 12.478], [-4.664, 11.686, 13.707], [-4.645, 16.253, 13.636], [0.068, 2.274, 13.768], [-0.0, 7.133, 13.741], [-4.626, 6.946, 13.766], [-4.424, 20.701, 16.592], [-2.045, 21.812, 15.088], [-3.266, 27.624, 15.206], [-9.088, 28.06, 15.242], [-6.108, 28.502, 15.191], [-7.024, 34.353, 15.18], [-4.99, 23.406, 15.098], [-2.309, 24.697, 15.028], [-7.004, 25.743, 15.434], [-9.902, 32.679, 15.185], [-7.093, 31.315, 15.153], [-12.947, 32.453, 14.894], [-2.343, 24.629, 18.337], [-3.88, 18.535, 18.451], [-5.744, 25.595, 18.349], [-7.239, 31.45, 18.288], [-8.707, 26.161, 18.439], [-10.093, 32.57, 18.149], [-4.636, 22.844, 18.46], [-10.916, 35.445, 18.316], [-3.084, 27.509, 18.266], [-9.154, 29.087, 18.305], [-6.003, 28.596, 18.283], [-7.39, 34.48, 18.236], [-5.018, 22.32, 21.323], [-1.906, 21.542, 21.323], [-3.462, 27.766, 21.323], [-9.686, 29.322, 21.323], [-6.574, 28.544, 21.323], [-8.13, 34.769, 21.323], [-5.018, 25.238, 21.323], [-1.906, 24.46, 21.323], [-8.13, 26.016, 21.323], [-9.686, 32.24, 21.323], [-6.574, 31.462, 21.323], [-12.798, 33.018, 21.323], [-2.684, 24.654, 24.257], [-4.24, 19.208, 24.257], [-5.796, 25.432, 24.257], [-7.352, 31.657, 24.257], [-8.908, 26.21, 24.257], [-10.464, 32.435, 24.257], [-4.24, 22.125, 24.257], [-10.464, 35.353, 24.257], [-2.684, 27.572, 24.257], [-8.908, 29.128, 24.257], [-5.796, 28.35, 24.257], [-7.352, 34.574, 24.257]]}, "structure_relaxed_by_DFT": {"cell_angstrom": [[4.668, 4.668, 0.0], [-9.337, 14.005, 0.0], [0.0, 0.0, 29.757]], "elements": ["V", "V", "V", "V", "V", "V", "V", "V", "V", "V", "Si", "Si", "Si", "Si", "Si", "V", "V", "V", "V", "V", "V", "V", "V", "V", "V", "V", "V", "V", "V", "V", "Si", "Si", "Si", "Si", "Si", "V", "V", "V", "V", "V", "V", "V", "V", "V", "V", "V", "V", "V", "V", "V", "Si", "Si", "Si", "Si", "Si", "V", "V", "V", "V", "V", "V", "V", "V", "V", "V", "V", "V", "V", "V", "V", "Si", "Si", "Si", "Si", "Si", "V", "V", "V", "V", "V", "Sn", "Sn", "Sn", "Sn", "Sn", "Sn", "Sn", "Sn", "Sn", "Sn", "Sn", "Sn", "Sn", "Sn", "Sn", "Sn", "Sn", "Sn", "Sn", "Sn", "Sn", "Sn", "Sn", "Sn", "Sn", "Sn", "Sn", "Sn", "Sn", "Sn", "Sn", "Sn", "Sn", "Sn", "Sn", "Sn", "Sn", "Sn", "Sn", "Sn", "Sn", "Sn", "Sn", "Sn", "Sn", "Sn", "Sn", "Sn"], "positions_angstrom": [[-2.335, 12.852, 5.627], [-7.003, 12.852, 5.627], [2.333, 3.515, 5.627], [-2.335, 3.515, 5.627], [-2.335, 8.184, 5.627], [-2.335, 10.489, 5.628], [-2.335, 15.158, 5.628], [-7.004, 15.158, 5.628], [2.333, 5.821, 5.628], [-2.335, 5.821, 5.628], [-4.669, 9.337, 5.5], [-4.669, 14.005, 5.5], [4.667, 4.668, 5.5], [-0.001, 4.668, 5.5], [-0.001, 9.337, 5.5], [-4.67, 11.671, 6.493], [-4.67, 16.34, 6.493], [-0.001, 2.334, 6.493], [-0.001, 7.003, 6.493], [-0.001, 11.671, 6.493], [-3.498, 9.337, 7.821], [-3.498, 14.005, 7.821], [-8.166, 14.005, 7.821], [1.17, 4.668, 7.821], [1.17, 9.337, 7.821], [-1.171, 9.336, 7.821], [-5.84, 9.336, 7.821], [-5.84, 14.005, 7.821], [3.497, 4.668, 7.821], [-1.171, 4.668, 7.821], [-2.335, 11.671, 7.857], [-7.003, 11.671, 7.857], [2.334, 2.334, 7.857], [2.334, 7.002, 7.857], [-2.335, 7.002, 7.857], [-4.668, 11.671, 8.978], [-4.668, 16.34, 8.978], [0.0, 2.334, 8.978], [0.0, 7.003, 8.978], [-4.668, 7.003, 8.978], [-2.318, 12.831, 10.157], [-6.996, 12.831, 10.113], [2.321, 3.504, 10.152], [-2.334, 3.497, 10.134], [-2.327, 8.162, 10.149], [-2.324, 10.512, 10.142], [-6.994, 10.497, 10.15], [-6.999, 15.174, 10.113], [2.331, 5.838, 10.154], [-2.33, 5.848, 10.145], [-4.662, 9.334, 10.17], [-4.652, 13.997, 10.164], [-0.026, 0.015, 10.103], [0.006, 4.664, 10.144], [0.008, 9.337, 10.118], [-4.658, 11.66, 11.4], [-4.664, 16.354, 11.342], [0.007, 2.351, 11.404], [-0.001, 6.976, 11.39], [-4.645, 7.02, 11.411], [-3.485, 9.354, 12.492], [-3.533, 14.002, 12.581], [-8.177, 14.019, 12.274], [1.164, 4.658, 12.504], [1.119, 9.331, 12.436], [-1.097, 9.35, 12.414], [-5.769, 9.328, 12.566], [-5.827, 13.999, 12.458], [3.581, 4.666, 12.581], [-1.19, 4.656, 12.407], [-2.309, 11.666, 12.422], [-6.989, 11.678, 12.394], [2.339, 2.318, 12.403], [2.345, 7.006, 12.404], [-2.317, 7.008, 12.473], [-4.658, 11.678, 13.698], [-4.642, 16.211, 13.608], [0.086, 2.27, 13.78], [0.021, 7.173, 13.748], [-4.615, 6.925, 13.787], [-4.404, 20.777, 16.54], [-2.005, 21.824, 15.073], [-3.278, 27.674, 15.238], [-9.077, 28.048, 15.226], [-6.112, 28.534, 15.203], [-7.038, 34.333, 15.138], [-5.018, 23.419, 15.026], [-2.326, 24.703, 15.035], [-6.978, 25.775, 15.46], [-9.976, 32.661, 15.172], [-7.115, 31.332, 15.126], [-13.019, 32.425, 14.918], [-2.295, 24.615, 18.245], [-3.934, 18.538, 18.356], [-5.714, 25.638, 18.319], [-7.248, 31.448, 18.216], [-8.697, 26.122, 18.38], [-10.095, 32.548, 18.125], [-4.668, 22.904, 18.42], [-10.974, 35.41, 18.232], [-3.102, 27.493, 18.219], [-9.207, 29.052, 18.169], [-6.043, 28.613, 18.244], [-7.447, 34.489, 18.188], [-5.022, 22.316, 21.274], [-1.91, 21.538, 21.274], [-3.466, 27.762, 21.274], [-9.691, 29.319, 21.274], [-6.578, 28.541, 21.274], [-8.135, 34.765, 21.274], [-5.022, 25.234, 21.274], [-1.91, 24.456, 21.274], [-8.135, 26.012, 21.274], [-9.691, 32.236, 21.274], [-6.579, 31.458, 21.274], [-12.803, 33.014, 21.274], [-2.688, 24.65, 24.208], [-4.244, 19.204, 24.208], [-5.8, 25.428, 24.208], [-7.357, 31.653, 24.208], [-8.913, 26.206, 24.208], [-10.469, 32.431, 24.208], [-4.244, 22.122, 24.208], [-10.469, 35.349, 24.208], [-2.688, 27.568, 24.208], [-8.913, 29.124, 24.208], [-5.8, 28.346, 24.208], [-7.357, 34.571, 24.208]]}, "work_of_adhesion_is_capped": "The calculated work to part is larger than the metal's own work of cohesion, so the work of adhesion is the latter. The work to part is the interface's, and a margin of under about 0.1 J/m² doesn't settle which would break first.", "notes_on_the_results": {"warnings": ["The first layer's atoms have moved sideways against one another by 0.9 Å in rms, so that layer has turned or rearranged under the rest of the film, and the results are for that structure. In PET-MAD this placing takes 2.23 J/m² to part, against a median of 2.22 for all 16.", "The ceramic's top, from which the height is taken, is at its highest V, and 0.22 Å above the bare face's. Of the atoms in its outer 1 Å, 6 of 7 V have risen by 0.13 to 0.22 Å. The rest have kept their heights within 0.1 Å."]}, "run_times": ["search of a film's placings with PET-MAD (128 atoms): 147 s on 16 vCPUs (AMD EPYC).", "r²SCAN+rVV10 relaxation of a slab, 6 runs (48 to 128 atoms): 66 to 906 s each on 16 vCPUs (AMD EPYC, Intel Xeon)."]}